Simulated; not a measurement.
{"material": "amorphous Hf₀.₉Zr₀.₁O₂ on GaN", "family": "amorphous insulators on GaN and silicon carbide", "design": {"channel": "GaN", "host": "Hf", "guest": "Zr", "share": 0.1, "nitrogen": 0}, "what": "one periodic stack of amorphous Hf₀.₉Zr₀.₁O₂ and GaN(0001), with two interfaces", "formula": "Ga120Hf32Zr3H18N120O79", "method": "Quenched from the melt with the learned potential PET-MAD, and partly relaxed in r²SCAN with the channel's inner planes held. The barriers use this stack's line-up, HSE06 edges for the channel, and dielectric-dependent PBE0 edges for the vibrating glass. The channel is two mirrored halves, whose backs are capped with hydrogen and face each other across a gap.", "check_against_measurements": {"summary": "Barriers for holes were compared with 18 photoemission values from three groups, mostly of simple oxides on GaN. A change of insulator within one group's values was 0.63 eV off, against 1.03 eV for predicting no change, but among the metal oxides alone it was hardly better than predicting no change. Barriers for electrons failed the same check (1.6 eV off, no better than no change), and oxynitrides, the interface's own dipole and the other properties are unchecked.", "properties": {"barrier for holes": {"bar": "missed, with an error in a change of 0.63 eV, where 0.5 was allowed and predicting no change gives 1.03", "least_change_taken_as_resolved": "0.65 eV"}}, "failed": {"barrier for electrons": "an error in a change of 1.63 eV, against a bar of 0.50 and 1.60 for predicting no change"}}, "known_limit": "Against 12 measured cases on GaN and SiC, ten of this method's conduction edges were within about 0.8 eV, as often high as low. MgO's was about 3 eV too low, and that of an oxide of Al and Ti 1.5 eV too high. So a change in the barrier for electrons between insulators was no better than predicting none.", "caveats": ["By our own rule, a cell is partly crystallised if its cations' strongest Bragg peak is over half a perfect crystal's. Glassy ones have 0.15 to 0.4 of it, and some lie between.", "The hybrid's gaps of these glasses can miss those of real films by about 2 eV either way. Silica's is 9.9 eV against a measured 8.9 (Afanas'ev and Stesmans, 2000), and MgO's barriers on GaN are 2.3 eV for holes and 0.1 for electrons, against a measured 1.2 and 2.8 (Supardan and colleagues, 2019)."], "against_photoemission": "This very pair wasn't compared. In the check's HfO₂ on GaN, the barrier for holes is 0.31 eV above the median of 2 series of measurements (whose values span 1.3 eV). This design may miss by another amount.", "quench_ps": 13.8, "partly_crystallised": false, "strongest_bragg_peak_of_the_cations": 0.382, "barriers_ev": {"electrons": 2.031, "holes": 0.94}, "r2scan_gap_at_one_k_point_ev": 2.245, "largest_force_left_ev_angstrom": 0.086, "structure_from_learned_potential": {"lattice_angstrom": [[9.567, 5.524, 0.0], [-9.567, 5.524, 0.0], [0.0, 0.0, 44.443]], "sites_fractional": [["Ga", 0.9945, 0.4984, 0.6316], ["Ga", 0.164, 0.8329, 0.6299], ["Ga", 0.9985, 0.0034, 0.6332], ["Ga", 0.161, 0.3276, 0.6301], ["Ga", 0.3282, 0.6635, 0.6321], ["Ga", 0.3321, 0.1655, 0.6308], ["Ga", 0.4959, 0.4957, 0.629], ["Ga", 0.6614, 0.832, 0.632], ["Ga", 0.5001, 0.9991, 0.6312], ["Ga", 0.6618, 0.3315, 0.6295], ["Ga", 0.8313, 0.6659, 0.6303], ["Ga", 0.8284, 0.1653, 0.6329], ["N", 0.1623, 0.6644, 0.6174], ["N", 0.3329, 0.9974, 0.6168], ["N", 0.1638, 0.1642, 0.6162], ["N", 0.3283, 0.4963, 0.6167], ["N", 0.4953, 0.8278, 0.617], ["N", 0.4959, 0.3311, 0.6158], ["N", 0.6638, 0.6665, 0.6173], ["N", 0.8293, 0.9989, 0.6186], ["N", 0.6659, 0.1655, 0.6162], ["N", 0.8305, 0.5004, 0.6161], ["N", 0.9965, 0.8357, 0.6172], ["N", 0.995, 0.3316, 0.6177], ["Ga", 0.1662, 0.6661, 0.5731], ["Ga", 0.3338, 0.9998, 0.5729], ["Ga", 0.1662, 0.166, 0.5728], ["Ga", 0.3324, 0.4997, 0.5728], ["Ga", 0.4994, 0.8324, 0.5732], ["Ga", 0.4994, 0.3326, 0.5723], ["Ga", 0.6666, 0.6672, 0.5729], ["Ga", 0.8332, 0.0001, 0.5737], ["Ga", 0.667, 0.1662, 0.5728], ["Ga", 0.8333, 0.5001, 0.5726], ["Ga", 0.9996, 0.8343, 0.5731], ["Ga", 0.9989, 0.3329, 0.5732], ["N", 0.0, 0.5, 0.5585], ["N", 0.1667, 0.8333, 0.5585], ["N", 0.0, 0.0, 0.5585], ["N", 0.1667, 0.3333, 0.5585], ["N", 0.3333, 0.6667, 0.5585], ["N", 0.3333, 0.1667, 0.5585], ["N", 0.5, 0.5, 0.5585], ["N", 0.6667, 0.8333, 0.5585], ["N", 0.5, 0.0, 0.5585], ["N", 0.6667, 0.3333, 0.5585], ["N", 0.8333, 0.6667, 0.5585], ["N", 0.8333, 0.1667, 0.5585], ["Ga", 0.0, 0.5, 0.5144], ["Ga", 0.1667, 0.8333, 0.5144], ["Ga", 0.0, 0.0, 0.5144], ["Ga", 0.1667, 0.3333, 0.5144], ["Ga", 0.3333, 0.6667, 0.5144], ["Ga", 0.3333, 0.1667, 0.5144], ["Ga", 0.5, 0.5, 0.5144], ["Ga", 0.6667, 0.8333, 0.5144], ["Ga", 0.5, 0.0, 0.5144], ["Ga", 0.6667, 0.3333, 0.5144], ["Ga", 0.8333, 0.6667, 0.5144], ["Ga", 0.8333, 0.1667, 0.5144], ["N", 0.1667, 0.6667, 0.5], ["N", 0.3333, 1.0, 0.5], ["N", 0.1667, 0.1667, 0.5], ["N", 0.3333, 0.5, 0.5], ["N", 0.5, 0.8333, 0.5], ["N", 0.5, 0.3333, 0.5], ["N", 0.6667, 0.6667, 0.5], ["N", 0.8333, 1.0, 0.5], ["N", 0.6667, 0.1667, 0.5], ["N", 0.8333, 0.5, 0.5], ["N", 0.0, 0.8333, 0.5], ["N", 1.0, 0.3333, 0.5], ["Ga", 0.1667, 0.6667, 0.456], ["Ga", 0.3333, 1.0, 0.456], ["Ga", 0.1667, 0.1667, 0.456], ["Ga", 0.3333, 0.5, 0.456], ["Ga", 0.5, 0.8333, 0.456], ["Ga", 0.5, 0.3333, 0.456], ["Ga", 0.6667, 0.6667, 0.456], ["Ga", 0.8333, 1.0, 0.456], ["Ga", 0.6667, 0.1667, 0.456], ["Ga", 0.8333, 0.5, 0.456], ["Ga", 0.0, 0.8333, 0.456], ["Ga", 1.0, 0.3333, 0.456], ["N", 0.0, 0.5, 0.4416], ["N", 0.1667, 0.8333, 0.4416], ["N", 0.0, 0.0, 0.4416], ["N", 0.1667, 0.3333, 0.4416], ["N", 0.3333, 0.6667, 0.4416], ["N", 0.3333, 0.1667, 0.4416], ["N", 0.5, 0.5, 0.4416], ["N", 0.6667, 0.8333, 0.4416], ["N", 0.5, 0.0, 0.4416], ["N", 0.6667, 0.3333, 0.4416], ["N", 0.8333, 0.6667, 0.4416], ["N", 0.8333, 0.1667, 0.4416], ["Ga", 0.0, 0.5, 0.3976], ["Ga", 0.1667, 0.8333, 0.3976], ["Ga", 0.0, 0.0, 0.3976], ["Ga", 0.1667, 0.3333, 0.3976], ["Ga", 0.3333, 0.6667, 0.3976], ["Ga", 0.3333, 0.1667, 0.3976], ["Ga", 0.5, 0.5, 0.3976], ["Ga", 0.6667, 0.8333, 0.3976], ["Ga", 0.5, 0.0, 0.3976], ["Ga", 0.6667, 0.3333, 0.3976], ["Ga", 0.8333, 0.6667, 0.3976], ["Ga", 0.8333, 0.1667, 0.3976], ["N", 0.1667, 0.6667, 0.3832], ["N", 0.3333, 1.0, 0.3832], ["N", 0.1667, 0.1667, 0.3832], ["N", 0.3333, 0.5, 0.3832], ["N", 0.5, 0.8333, 0.3832], ["N", 0.5, 0.3333, 0.3832], ["N", 0.6667, 0.6667, 0.3832], ["N", 0.8333, 1.0, 0.3832], ["N", 0.6667, 0.1667, 0.3832], ["N", 0.8333, 0.5, 0.3832], ["N", 0.0, 0.8333, 0.3832], ["N", 1.0, 0.3333, 0.3832], ["H", 0.3333, 1.0, 0.3602], ["H", 0.1667, 0.1667, 0.3602], ["H", 0.3333, 0.5, 0.3602], ["H", 0.5, 0.8333, 0.3602], ["H", 0.6667, 0.6667, 0.3602], ["H", 0.6667, 0.1667, 0.3602], ["H", 0.8333, 0.5, 0.3602], ["H", 0.0, 0.8333, 0.3602], ["H", 1.0, 0.3333, 0.3602], ["Ga", 0.9967, 0.497, 0.002], ["Ga", 0.1699, 0.8335, 0.998], ["Ga", 0.0004, 0.9938, 0.9993], ["Ga", 0.1654, 0.3292, 0.001], ["Ga", 0.3336, 0.6645, 0.9999], ["Ga", 0.3363, 0.1643, 0.0003], ["Ga", 0.502, 0.4977, 0.0023], ["Ga", 0.6688, 0.829, 0.0017], ["Ga", 0.5037, 0.9967, 0.0021], ["Ga", 0.665, 0.3275, 0.0019], ["Ga", 0.837, 0.6653, 0.0001], ["Ga", 0.8367, 0.162, 0.9991], ["N", 0.1661, 0.666, 0.014], ["N", 0.3358, 0.9978, 0.0144], ["N", 0.1672, 0.1631, 0.0134], ["N", 0.3319, 0.4963, 0.0146], ["N", 0.5001, 0.8277, 0.015], ["N", 0.4992, 0.3294, 0.0156], ["N", 0.6706, 0.6642, 0.0152], ["N", 0.8365, 0.9965, 0.0147], ["N", 0.6715, 0.163, 0.0149], ["N", 0.8319, 0.4976, 0.0153], ["N", 0.0034, 0.8313, 0.0141], ["N", 0.9992, 0.33, 0.0146], ["Ga", 0.1669, 0.6675, 0.0581], ["Ga", 0.3331, 0.9994, 0.0583], ["Ga", 0.1667, 0.1659, 0.0581], ["Ga", 0.3329, 0.4997, 0.0586], ["Ga", 0.4998, 0.8322, 0.0588], ["Ga", 0.4997, 0.3326, 0.059], ["Ga", 0.6678, 0.6666, 0.0588], ["Ga", 0.8342, 1.0, 0.0584], ["Ga", 0.6679, 0.1663, 0.0586], ["Ga", 0.8332, 0.5002, 0.0589], ["Ga", 0.0008, 0.8332, 0.0581], ["Ga", 0.9994, 0.3325, 0.0586], ["N", 0.0, 0.5, 0.0728], ["N", 0.1667, 0.8333, 0.0728], ["N", 0.0, 0.0, 0.0728], ["N", 0.1667, 0.3333, 0.0728], ["N", 0.3333, 0.6667, 0.0728], ["N", 0.3333, 0.1667, 0.0728], ["N", 0.5, 0.5, 0.0728], ["N", 0.6667, 0.8333, 0.0728], ["N", 0.5, 0.0, 0.0728], ["N", 0.6667, 0.3333, 0.0728], ["N", 0.8333, 0.6667, 0.0728], ["N", 0.8333, 0.1667, 0.0728], ["Ga", 0.0, 0.5, 0.1169], ["Ga", 0.1667, 0.8333, 0.1169], ["Ga", 0.0, 0.0, 0.1169], ["Ga", 0.1667, 0.3333, 0.1169], ["Ga", 0.3333, 0.6667, 0.1169], ["Ga", 0.3333, 0.1667, 0.1169], ["Ga", 0.5, 0.5, 0.1169], ["Ga", 0.6667, 0.8333, 0.1169], ["Ga", 0.5, 0.0, 0.1169], ["Ga", 0.6667, 0.3333, 0.1169], ["Ga", 0.8333, 0.6667, 0.1169], ["Ga", 0.8333, 0.1667, 0.1169], ["N", 0.1667, 0.6667, 0.1313], ["N", 0.3333, 1.0, 0.1313], ["N", 0.1667, 0.1667, 0.1313], ["N", 0.3333, 0.5, 0.1313], ["N", 0.5, 0.8333, 0.1313], ["N", 0.5, 0.3333, 0.1313], ["N", 0.6667, 0.6667, 0.1313], ["N", 0.8333, 1.0, 0.1313], ["N", 0.6667, 0.1667, 0.1313], ["N", 0.8333, 0.5, 0.1313], ["N", 0.0, 0.8333, 0.1313], ["N", 1.0, 0.3333, 0.1313], ["Ga", 0.1667, 0.6667, 0.1753], ["Ga", 0.3333, 1.0, 0.1753], ["Ga", 0.1667, 0.1667, 0.1753], ["Ga", 0.3333, 0.5, 0.1753], ["Ga", 0.5, 0.8333, 0.1753], ["Ga", 0.5, 0.3333, 0.1753], ["Ga", 0.6667, 0.6667, 0.1753], ["Ga", 0.8333, 1.0, 0.1753], ["Ga", 0.6667, 0.1667, 0.1753], ["Ga", 0.8333, 0.5, 0.1753], ["Ga", 0.0, 0.8333, 0.1753], ["Ga", 1.0, 0.3333, 0.1753], ["N", 0.0, 0.5, 0.1897], ["N", 0.1667, 0.8333, 0.1897], ["N", 0.0, 0.0, 0.1897], ["N", 0.1667, 0.3333, 0.1897], ["N", 0.3333, 0.6667, 0.1897], ["N", 0.3333, 0.1667, 0.1897], ["N", 0.5, 0.5, 0.1897], ["N", 0.6667, 0.8333, 0.1897], ["N", 0.5, 0.0, 0.1897], ["N", 0.6667, 0.3333, 0.1897], ["N", 0.8333, 0.6667, 0.1897], ["N", 0.8333, 0.1667, 0.1897], ["Ga", 0.0, 0.5, 0.2338], ["Ga", 0.1667, 0.8333, 0.2338], ["Ga", 0.0, 0.0, 0.2338], ["Ga", 0.1667, 0.3333, 0.2338], ["Ga", 0.3333, 0.6667, 0.2338], ["Ga", 0.3333, 0.1667, 0.2338], ["Ga", 0.5, 0.5, 0.2338], ["Ga", 0.6667, 0.8333, 0.2338], ["Ga", 0.5, 0.0, 0.2338], ["Ga", 0.6667, 0.3333, 0.2338], ["Ga", 0.8333, 0.6667, 0.2338], ["Ga", 0.8333, 0.1667, 0.2338], ["N", 0.1667, 0.6667, 0.2482], ["N", 0.3333, 1.0, 0.2482], ["N", 0.1667, 0.1667, 0.2482], ["N", 0.3333, 0.5, 0.2482], ["N", 0.5, 0.8333, 0.2482], ["N", 0.5, 0.3333, 0.2482], ["N", 0.6667, 0.6667, 0.2482], ["N", 0.8333, 1.0, 0.2482], ["N", 0.6667, 0.1667, 0.2482], ["N", 0.8333, 0.5, 0.2482], ["N", 0.0, 0.8333, 0.2482], ["N", 1.0, 0.3333, 0.2482], ["H", 0.3333, 1.0, 0.2711], ["H", 0.1667, 0.1667, 0.2711], ["H", 0.3333, 0.5, 0.2711], ["H", 0.5, 0.8333, 0.2711], ["H", 0.6667, 0.6667, 0.2711], ["H", 0.6667, 0.1667, 0.2711], ["H", 0.8333, 0.5, 0.2711], ["H", 0.0, 0.8333, 0.2711], ["H", 1.0, 0.3333, 0.2711], ["O", 0.3094, 0.6341, 0.673], ["O", 0.0939, 0.1482, 0.8541], ["Hf", 0.6411, 0.9776, 0.7025], ["O", 0.3558, 0.1706, 0.9583], ["Hf", 0.018, 0.1303, 0.9292], ["O", 0.8725, 0.0544, 0.8243], ["O", 0.897, 0.7458, 0.784], ["Hf", 0.6124, 0.2054, 0.8686], ["O", 0.494, 0.5026, 0.6716], ["O", 0.9588, 0.5338, 0.7768], ["Zr", 0.7966, 0.4776, 0.9347], ["O", 0.6995, 0.3615, 0.7792], ["O", 0.6857, 0.8416, 0.7788], ["O", 0.1561, 0.3208, 0.6724], ["Hf", 0.0237, 0.7638, 0.8192], ["O", 0.1924, 0.3936, 0.7292], ["O", 0.2856, 0.9735, 0.7286], ["O", 0.8224, 0.664, 0.6731], ["O", 0.1848, 0.8635, 0.9567], ["Hf", 0.7909, 0.5601, 0.7625], ["Hf", 0.3126, 0.8243, 0.7473], ["O", 0.8449, 0.1307, 0.9578], ["O", 0.4557, 0.8296, 0.8236], ["O", 0.932, 0.555, 0.8359], ["Hf", 0.4711, 0.3561, 0.8129], ["O", 0.9108, 0.8013, 0.8481], ["Hf", 0.9518, 0.4703, 0.874], ["O", 0.5094, 0.5022, 0.9615], ["O", 0.7787, 0.3501, 0.8989], ["Hf", 0.6572, 0.6562, 0.6946], ["O", 0.5336, 0.007, 0.9041], ["O", 0.0096, 0.9873, 0.9569], ["O", 0.9919, 0.8277, 0.7233], ["O", 0.197, 0.7368, 0.8273], ["Hf", 0.0738, 0.2075, 0.8118], ["O", 0.8565, 0.667, 0.9582], ["Hf", 0.2934, 0.6185, 0.8199], ["O", 0.4182, 0.5108, 0.9088], ["O", 0.6563, 0.1554, 0.7239], ["Hf", 0.346, 0.9503, 0.818], ["O", 0.84, 0.0112, 0.7251], ["O", 0.0348, 0.0422, 0.7815], ["O", 0.635, 0.4855, 0.9152], ["Hf", 0.6744, 0.9729, 0.8106], ["O", 0.6668, 0.8239, 0.9602], ["Hf", 0.6691, 0.9822, 0.934], ["O", 0.1326, 0.6543, 0.7273], ["Hf", 0.0875, 0.4741, 0.7521], ["O", 0.6205, 0.0482, 0.8487], ["Zr", 0.2746, 0.4191, 0.8745], ["O", 0.8366, 0.1721, 0.6763], ["Hf", 0.0156, 0.1922, 0.7055], ["O", 0.6747, 0.8483, 0.8522], ["O", 0.2664, 0.2632, 0.7941], ["O", 0.2207, 0.9328, 0.9028], ["Hf", 0.5135, 0.8484, 0.8702], ["O", 0.226, 0.2506, 0.9082], ["O", 0.8406, 0.0537, 0.9041], ["Hf", 0.0138, 0.8205, 0.9241], ["O", 0.572, 0.7981, 0.909], ["O", 0.1993, 0.8977, 0.7827], ["Hf", 0.1749, 0.0075, 0.6955], ["O", 0.4328, 0.5579, 0.807], ["O", 0.3198, 0.1461, 0.6711], ["O", 0.0427, 0.9954, 0.899], ["O", 0.2824, 0.6376, 0.7724], ["O", 0.1707, 0.9588, 0.8368], ["Hf", 0.1495, 0.4937, 0.9401], ["Hf", 0.8962, 0.8977, 0.7525], ["O", 0.6026, 0.5165, 0.782], ["O", 0.3562, 0.639, 0.8654], ["O", 0.6682, 0.3285, 0.9612], ["O", 0.4184, 0.1535, 0.8001], ["O", 0.4517, 0.199, 0.9042], ["O", 0.4063, 0.0667, 0.8566], ["O", 0.9848, 0.4832, 0.9595], ["Hf", 0.994, 0.6689, 0.6981], ["O", 0.8205, 0.5035, 0.7212], ["Hf", 0.3193, 0.4885, 0.6938], ["O", 0.0126, 0.3352, 0.7891], ["Hf", 0.6273, 0.6667, 0.9276], ["O", 0.6634, 0.8216, 0.6761], ["O", 0.0168, 0.0335, 0.6747], ["Hf", 0.3764, 0.0212, 0.9326], ["O", 0.8157, 0.7753, 0.9092], ["O", 0.1354, 0.8265, 0.6718], ["O", 0.3688, 0.3212, 0.8538], ["O", 0.965, 0.4969, 0.6733], ["Hf", 0.2488, 0.1021, 0.7656], ["Hf", 0.4314, 0.3466, 0.9286], ["O", 0.7274, 0.6919, 0.7383], ["O", 0.103, 0.4373, 0.8965], ["Hf", 0.8508, 0.3602, 0.8063], ["Hf", 0.5355, 0.6461, 0.7679], ["O", 0.4367, 0.2317, 0.7473], ["O", 0.1686, 0.418, 0.8358], ["O", 0.9434, 0.3192, 0.7257], ["O", 0.7215, 0.156, 0.7918], ["O", 0.134, 0.1172, 0.7281], ["O", 0.4779, 0.5858, 0.7246], ["O", 0.4838, 0.8453, 0.728], ["O", 0.3084, 0.6456, 0.9589], ["O", 0.6599, 0.323, 0.6698], ["Hf", 0.2416, 0.0942, 0.8723], ["Hf", 0.7944, 0.3264, 0.6971], ["O", 0.4627, 0.9649, 0.7778], ["O", 0.6164, 0.3384, 0.8384], ["O", 0.5148, 0.9936, 0.9604], ["O", 0.1384, 0.3222, 0.9579], ["Zr", 0.8841, 0.9486, 0.8643], ["Hf", 0.5653, 0.1693, 0.7622], ["O", 0.8465, 0.2972, 0.8491], ["O", 0.534, 0.9893, 0.6705], ["O", 0.9789, 0.6259, 0.9063]]}, "structure_after_r2scan": {"lattice_angstrom": [[9.567, 5.524, 0.0], [-9.567, 5.524, 0.0], [0.0, 0.0, 44.443]], "sites_fractional": [["Ga", 0.9938, 0.4993, 0.6316], ["Ga", 0.1639, 0.8343, 0.6299], ["Ga", 0.9985, 0.005, 0.633], ["Ga", 0.1618, 0.3292, 0.6302], ["Ga", 0.3283, 0.6649, 0.6321], ["Ga", 0.3319, 0.1664, 0.6308], ["Ga", 0.4956, 0.4969, 0.6291], ["Ga", 0.6615, 0.8329, 0.6322], ["Ga", 0.5005, 0.9999, 0.6315], ["Ga", 0.6615, 0.3321, 0.6293], ["Ga", 0.8311, 0.667, 0.6297], ["Ga", 0.8287, 0.1671, 0.6329], ["N", 0.162, 0.6654, 0.6174], ["N", 0.3334, 0.9983, 0.6169], ["N", 0.1641, 0.1658, 0.616], ["N", 0.3285, 0.4979, 0.6166], ["N", 0.4958, 0.829, 0.6171], ["N", 0.4957, 0.3323, 0.6157], ["N", 0.6634, 0.6677, 0.617], ["N", 0.8289, 1.0, 0.6185], ["N", 0.6658, 0.166, 0.6162], ["N", 0.8302, 0.501, 0.6158], ["N", 0.9967, 0.8371, 0.6169], ["N", 0.9957, 0.333, 0.6176], ["Ga", 0.1661, 0.6663, 0.5732], ["Ga", 0.334, 1.0, 0.573], ["Ga", 0.1663, 0.1664, 0.5728], ["Ga", 0.3323, 0.4998, 0.5729], ["Ga", 0.4995, 0.8326, 0.5733], ["Ga", 0.4993, 0.3329, 0.5723], ["Ga", 0.6664, 0.6674, 0.5729], ["Ga", 0.833, 0.0003, 0.5738], ["Ga", 0.6669, 0.1662, 0.5729], ["Ga", 0.8332, 0.5002, 0.5725], ["Ga", 0.9996, 0.8346, 0.573], ["Ga", 0.999, 0.3331, 0.5734], ["N", 0.0, 0.5, 0.5585], ["N", 0.1667, 0.8333, 0.5585], ["N", 0.0, 0.0, 0.5585], ["N", 0.1667, 0.3333, 0.5585], ["N", 0.3333, 0.6667, 0.5585], ["N", 0.3333, 0.1667, 0.5585], ["N", 0.5, 0.5, 0.5585], ["N", 0.6667, 0.8333, 0.5585], ["N", 0.5, 0.0, 0.5585], ["N", 0.6667, 0.3333, 0.5585], ["N", 0.8333, 0.6667, 0.5585], ["N", 0.8333, 0.1667, 0.5585], ["Ga", 0.0, 0.5, 0.5144], ["Ga", 0.1667, 0.8333, 0.5144], ["Ga", 0.0, 0.0, 0.5144], ["Ga", 0.1667, 0.3333, 0.5144], ["Ga", 0.3333, 0.6667, 0.5144], ["Ga", 0.3333, 0.1667, 0.5144], ["Ga", 0.5, 0.5, 0.5144], ["Ga", 0.6667, 0.8333, 0.5144], ["Ga", 0.5, 0.0, 0.5144], ["Ga", 0.6667, 0.3333, 0.5144], ["Ga", 0.8333, 0.6667, 0.5144], ["Ga", 0.8333, 0.1667, 0.5144], ["N", 0.1667, 0.6667, 0.5], ["N", 0.3333, 1.0, 0.5], ["N", 0.1667, 0.1667, 0.5], ["N", 0.3333, 0.5, 0.5], ["N", 0.5, 0.8333, 0.5], ["N", 0.5, 0.3333, 0.5], ["N", 0.6667, 0.6667, 0.5], ["N", 0.8333, 1.0, 0.5], ["N", 0.6667, 0.1667, 0.5], ["N", 0.8333, 0.5, 0.5], ["N", 0.0, 0.8333, 0.5], ["N", 1.0, 0.3333, 0.5], ["Ga", 0.1667, 0.6667, 0.456], ["Ga", 0.3333, 1.0, 0.456], ["Ga", 0.1667, 0.1667, 0.456], ["Ga", 0.3333, 0.5, 0.456], ["Ga", 0.5, 0.8333, 0.456], ["Ga", 0.5, 0.3333, 0.456], ["Ga", 0.6667, 0.6667, 0.456], ["Ga", 0.8333, 1.0, 0.456], ["Ga", 0.6667, 0.1667, 0.456], ["Ga", 0.8333, 0.5, 0.456], ["Ga", 0.0, 0.8333, 0.456], ["Ga", 1.0, 0.3333, 0.456], ["N", 0.0, 0.5, 0.4416], ["N", 0.1667, 0.8333, 0.4416], ["N", 0.0, 0.0, 0.4416], ["N", 0.1667, 0.3333, 0.4416], ["N", 0.3333, 0.6667, 0.4416], ["N", 0.3333, 0.1667, 0.4416], ["N", 0.5, 0.5, 0.4416], ["N", 0.6667, 0.8333, 0.4416], ["N", 0.5, 0.0, 0.4416], ["N", 0.6667, 0.3333, 0.4416], ["N", 0.8333, 0.6667, 0.4416], ["N", 0.8333, 0.1667, 0.4416], ["Ga", 0.0, 0.5, 0.3976], ["Ga", 0.1667, 0.8333, 0.3976], ["Ga", 0.0, 0.0, 0.3976], ["Ga", 0.1667, 0.3333, 0.3976], ["Ga", 0.3333, 0.6667, 0.3976], ["Ga", 0.3333, 0.1667, 0.3976], ["Ga", 0.5, 0.5, 0.3976], ["Ga", 0.6667, 0.8333, 0.3976], ["Ga", 0.5, 0.0, 0.3976], ["Ga", 0.6667, 0.3333, 0.3976], ["Ga", 0.8333, 0.6667, 0.3976], ["Ga", 0.8333, 0.1667, 0.3976], ["N", 0.1667, 0.6667, 0.3832], ["N", 0.3333, 1.0, 0.3832], ["N", 0.1667, 0.1667, 0.3832], ["N", 0.3333, 0.5, 0.3832], ["N", 0.5, 0.8333, 0.3832], ["N", 0.5, 0.3333, 0.3832], ["N", 0.6667, 0.6667, 0.3832], ["N", 0.8333, 1.0, 0.3832], ["N", 0.6667, 0.1667, 0.3832], ["N", 0.8333, 0.5, 0.3832], ["N", 0.0, 0.8333, 0.3832], ["N", 1.0, 0.3333, 0.3832], ["H", 0.3333, 1.0, 0.3602], ["H", 0.1667, 0.1667, 0.3602], ["H", 0.3333, 0.5, 0.3602], ["H", 0.5, 0.8333, 0.3602], ["H", 0.6667, 0.6667, 0.3602], ["H", 0.6667, 0.1667, 0.3602], ["H", 0.8333, 0.5, 0.3602], ["H", 0.0, 0.8333, 0.3602], ["H", 1.0, 0.3333, 0.3602], ["Ga", 0.999, 0.5004, 0.0018], ["Ga", 0.1723, 0.8376, 0.9979], ["Ga", 0.0025, 0.9979, 0.999], ["Ga", 0.1676, 0.3334, 0.0004], ["Ga", 0.336, 0.6683, 0.9998], ["Ga", 0.3386, 0.1685, 0.9999], ["Ga", 0.5046, 0.5018, 0.0018], ["Ga", 0.671, 0.8326, 0.0018], ["Ga", 0.5057, 0.0001, 0.0022], ["Ga", 0.6673, 0.3314, 0.001], ["Ga", 0.8389, 0.6693, 0.9996], ["Ga", 0.8391, 0.1659, 0.9993], ["N", 0.1683, 0.6695, 0.0139], ["N", 0.3379, 0.0019, 0.0144], ["N", 0.1693, 0.1671, 0.0132], ["N", 0.3342, 0.4998, 0.0143], ["N", 0.5023, 0.831, 0.0151], ["N", 0.5018, 0.3333, 0.0153], ["N", 0.6728, 0.6676, 0.0151], ["N", 0.8388, 0.0, 0.0148], ["N", 0.6736, 0.1674, 0.0148], ["N", 0.8341, 0.5013, 0.0149], ["N", 0.0054, 0.835, 0.0139], ["N", 0.0019, 0.3338, 0.0146], ["Ga", 0.1671, 0.6679, 0.058], ["Ga", 0.3333, 1.0, 0.0582], ["Ga", 0.1669, 0.1665, 0.0579], ["Ga", 0.3331, 0.5, 0.0583], ["Ga", 0.5, 0.8326, 0.0587], ["Ga", 0.5, 0.333, 0.0587], ["Ga", 0.6681, 0.6669, 0.0587], ["Ga", 0.8345, 0.0004, 0.0584], ["Ga", 0.6682, 0.1671, 0.0585], ["Ga", 0.8332, 0.5006, 0.0586], ["Ga", 0.0009, 0.8336, 0.0579], ["Ga", 0.9998, 0.333, 0.0585], ["N", 0.0, 0.5, 0.0728], ["N", 0.1667, 0.8333, 0.0728], ["N", 0.0, 0.0, 0.0728], ["N", 0.1667, 0.3333, 0.0728], ["N", 0.3333, 0.6667, 0.0728], ["N", 0.3333, 0.1667, 0.0728], ["N", 0.5, 0.5, 0.0728], ["N", 0.6667, 0.8333, 0.0728], ["N", 0.5, 0.0, 0.0728], ["N", 0.6667, 0.3333, 0.0728], ["N", 0.8333, 0.6667, 0.0728], ["N", 0.8333, 0.1667, 0.0728], ["Ga", 0.0, 0.5, 0.1169], ["Ga", 0.1667, 0.8333, 0.1169], ["Ga", 0.0, 0.0, 0.1169], ["Ga", 0.1667, 0.3333, 0.1169], ["Ga", 0.3333, 0.6667, 0.1169], ["Ga", 0.3333, 0.1667, 0.1169], ["Ga", 0.5, 0.5, 0.1169], ["Ga", 0.6667, 0.8333, 0.1169], ["Ga", 0.5, 0.0, 0.1169], ["Ga", 0.6667, 0.3333, 0.1169], ["Ga", 0.8333, 0.6667, 0.1169], ["Ga", 0.8333, 0.1667, 0.1169], ["N", 0.1667, 0.6667, 0.1313], ["N", 0.3333, 1.0, 0.1313], ["N", 0.1667, 0.1667, 0.1313], ["N", 0.3333, 0.5, 0.1313], ["N", 0.5, 0.8333, 0.1313], ["N", 0.5, 0.3333, 0.1313], ["N", 0.6667, 0.6667, 0.1313], ["N", 0.8333, 1.0, 0.1313], ["N", 0.6667, 0.1667, 0.1313], ["N", 0.8333, 0.5, 0.1313], ["N", 0.0, 0.8333, 0.1313], ["N", 1.0, 0.3333, 0.1313], ["Ga", 0.1667, 0.6667, 0.1753], ["Ga", 0.3333, 1.0, 0.1753], ["Ga", 0.1667, 0.1667, 0.1753], ["Ga", 0.3333, 0.5, 0.1753], ["Ga", 0.5, 0.8333, 0.1753], ["Ga", 0.5, 0.3333, 0.1753], ["Ga", 0.6667, 0.6667, 0.1753], ["Ga", 0.8333, 1.0, 0.1753], ["Ga", 0.6667, 0.1667, 0.1753], ["Ga", 0.8333, 0.5, 0.1753], ["Ga", 0.0, 0.8333, 0.1753], ["Ga", 1.0, 0.3333, 0.1753], ["N", 0.0, 0.5, 0.1897], ["N", 0.1667, 0.8333, 0.1897], ["N", 0.0, 0.0, 0.1897], ["N", 0.1667, 0.3333, 0.1897], ["N", 0.3333, 0.6667, 0.1897], ["N", 0.3333, 0.1667, 0.1897], ["N", 0.5, 0.5, 0.1897], ["N", 0.6667, 0.8333, 0.1897], ["N", 0.5, 0.0, 0.1897], ["N", 0.6667, 0.3333, 0.1897], ["N", 0.8333, 0.6667, 0.1897], ["N", 0.8333, 0.1667, 0.1897], ["Ga", 0.0, 0.5, 0.2338], ["Ga", 0.1667, 0.8333, 0.2338], ["Ga", 0.0, 0.0, 0.2338], ["Ga", 0.1667, 0.3333, 0.2338], ["Ga", 0.3333, 0.6667, 0.2338], ["Ga", 0.3333, 0.1667, 0.2338], ["Ga", 0.5, 0.5, 0.2338], ["Ga", 0.6667, 0.8333, 0.2338], ["Ga", 0.5, 0.0, 0.2338], ["Ga", 0.6667, 0.3333, 0.2338], ["Ga", 0.8333, 0.6667, 0.2338], ["Ga", 0.8333, 0.1667, 0.2338], ["N", 0.1667, 0.6667, 0.2482], ["N", 0.3333, 1.0, 0.2482], ["N", 0.1667, 0.1667, 0.2482], ["N", 0.3333, 0.5, 0.2482], ["N", 0.5, 0.8333, 0.2482], ["N", 0.5, 0.3333, 0.2482], ["N", 0.6667, 0.6667, 0.2482], ["N", 0.8333, 1.0, 0.2482], ["N", 0.6667, 0.1667, 0.2482], ["N", 0.8333, 0.5, 0.2482], ["N", 0.0, 0.8333, 0.2482], ["N", 1.0, 0.3333, 0.2482], ["H", 0.3333, 1.0, 0.2711], ["H", 0.1667, 0.1667, 0.2711], ["H", 0.3333, 0.5, 0.2711], ["H", 0.5, 0.8333, 0.2711], ["H", 0.6667, 0.6667, 0.2711], ["H", 0.6667, 0.1667, 0.2711], ["H", 0.8333, 0.5, 0.2711], ["H", 0.0, 0.8333, 0.2711], ["H", 1.0, 0.3333, 0.2711], ["O", 0.3119, 0.6382, 0.6729], ["O", 0.1136, 0.1764, 0.855], ["Hf", 0.639, 0.9773, 0.7034], ["O", 0.3611, 0.1789, 0.9581], ["Hf", 0.028, 0.1414, 0.9291], ["O", 0.8865, 0.0677, 0.8253], ["O", 0.9013, 0.7539, 0.7832], ["Hf", 0.6177, 0.2092, 0.8709], ["O", 0.4935, 0.5057, 0.6713], ["O", 0.9454, 0.5286, 0.7761], ["Zr", 0.8071, 0.4872, 0.9342], ["O", 0.686, 0.3662, 0.7797], ["O", 0.7086, 0.8687, 0.7778], ["O", 0.159, 0.3261, 0.6723], ["Hf", 0.0276, 0.7786, 0.819], ["O", 0.1908, 0.4013, 0.7295], ["O", 0.2803, 0.9745, 0.7282], ["O", 0.8205, 0.6656, 0.6719], ["O", 0.1902, 0.8708, 0.9568], ["Hf", 0.7877, 0.566, 0.7625], ["Hf", 0.3063, 0.8262, 0.7473], ["O", 0.8506, 0.1392, 0.9583], ["O", 0.4658, 0.8577, 0.8252], ["O", 0.9331, 0.5688, 0.8354], ["Hf", 0.4905, 0.3581, 0.8119], ["O", 0.9172, 0.8169, 0.8479], ["Hf", 0.9662, 0.4878, 0.8729], ["O", 0.5162, 0.5109, 0.9611], ["O", 0.7927, 0.3653, 0.8976], ["Hf", 0.6585, 0.6569, 0.6945], ["O", 0.5394, 0.0161, 0.905], ["O", 0.0164, 0.9968, 0.9567], ["O", 0.9899, 0.8322, 0.7221], ["O", 0.2004, 0.7517, 0.8289], ["Hf", 0.0867, 0.2265, 0.8123], ["O", 0.8573, 0.6752, 0.9576], ["Hf", 0.3033, 0.64, 0.8201], ["O", 0.4362, 0.5232, 0.9071], ["O", 0.6554, 0.1565, 0.7238], ["Hf", 0.3479, 0.9601, 0.818], ["O", 0.8405, 0.0174, 0.7241], ["O", 0.0425, 0.0577, 0.7818], ["O", 0.6474, 0.4968, 0.9146], ["Hf", 0.6886, 0.9848, 0.8123], ["O", 0.6746, 0.8319, 0.9604], ["Hf", 0.6762, 0.9903, 0.9348], ["O", 0.1266, 0.6559, 0.7266], ["Hf", 0.0825, 0.4771, 0.7533], ["O", 0.6496, 0.0676, 0.8524], ["Zr", 0.2884, 0.4312, 0.8735], ["O", 0.8375, 0.1785, 0.6758], ["Hf", 0.0145, 0.1992, 0.7052], ["O", 0.6827, 0.8582, 0.8519], ["O", 0.281, 0.2787, 0.7943], ["O", 0.2295, 0.9444, 0.9026], ["Hf", 0.5238, 0.8614, 0.871], ["O", 0.2408, 0.2644, 0.908], ["O", 0.8496, 0.0643, 0.9047], ["Hf", 0.0225, 0.8325, 0.9238], ["O", 0.5857, 0.8105, 0.909], ["O", 0.1963, 0.9059, 0.783], ["Hf", 0.1718, 0.0099, 0.6954], ["O", 0.4553, 0.6176, 0.8039], ["O", 0.3173, 0.1475, 0.6709], ["O", 0.054, 0.0102, 0.8986], ["O", 0.2581, 0.6472, 0.7741], ["O", 0.1778, 0.9774, 0.8368], ["Hf", 0.1548, 0.5039, 0.9396], ["Hf", 0.9038, 0.9121, 0.7524], ["O", 0.603, 0.5311, 0.7826], ["O", 0.368, 0.654, 0.8651], ["O", 0.6724, 0.3373, 0.9603], ["O", 0.424, 0.1595, 0.7996], ["O", 0.462, 0.2076, 0.9044], ["O", 0.4178, 0.0776, 0.8561], ["O", 0.9896, 0.4903, 0.9594], ["Hf", 0.992, 0.6728, 0.6981], ["O", 0.812, 0.5082, 0.7206], ["Hf", 0.3204, 0.4934, 0.6944], ["O", 0.0104, 0.3401, 0.7896], ["Hf", 0.6392, 0.6767, 0.9273], ["O", 0.6633, 0.8214, 0.676], ["O", 0.0156, 0.0378, 0.6741], ["Hf", 0.3817, 0.0287, 0.933], ["O", 0.8268, 0.7889, 0.9085], ["O", 0.1327, 0.8291, 0.6714], ["O", 0.3928, 0.3382, 0.8527], ["O", 0.9621, 0.4995, 0.673], ["Hf", 0.2512, 0.1128, 0.7658], ["Hf", 0.4441, 0.358, 0.9282], ["O", 0.7324, 0.7049, 0.738], ["O", 0.1191, 0.4554, 0.8958], ["Hf", 0.8435, 0.3668, 0.808], ["Hf", 0.5544, 0.6731, 0.7658], ["O", 0.4369, 0.2337, 0.7464], ["O", 0.1948, 0.436, 0.8334], ["O", 0.9412, 0.3237, 0.7253], ["O", 0.7173, 0.1615, 0.7932], ["O", 0.1295, 0.1195, 0.7281], ["O", 0.4816, 0.59, 0.7243], ["O", 0.4839, 0.8416, 0.7295], ["O", 0.3139, 0.6529, 0.9587], ["O", 0.6572, 0.3222, 0.6695], ["Hf", 0.2528, 0.1087, 0.8721], ["Hf", 0.7923, 0.3305, 0.6973], ["O", 0.4548, 0.9684, 0.7765], ["O", 0.642, 0.3372, 0.8368], ["O", 0.519, 0.9988, 0.9609], ["O", 0.1437, 0.3319, 0.9573], ["Zr", 0.8917, 0.9628, 0.8649], ["Hf", 0.5657, 0.1717, 0.7621], ["O", 0.8881, 0.3193, 0.8482], ["O", 0.5344, 0.9884, 0.6708], ["O", 0.99, 0.6399, 0.9071]]}, "definitions": "The barrier for holes is the channel's valence edge less the insulator's, and that for electrons is the insulator's conduction edge less the channel's. By our own rule, the glass's valence edge passes over one filled level for every 20 anions, which in oxides usually puts it 0.2 to 0.7 eV under the highest, and with nitrogen can put it further. Its conduction edge passes over up to as many empty levels that are spread over fewer than ten atoms.", "run_times": ["r²SCAN and HSE06 on the channel's crystal (4 atoms): 11 s on 16 vCPUs (Intel Xeon).", "melt, quench and vibrations of the glass with PET-MAD, 6 runs (99 atoms): 1,699 to 2,197 s each on 4 vCPUs (AMD EPYC).", "r²SCAN relaxation of the glass in the DFT code, 6 runs (99 atoms): 256 to 1,039 s each on 16 vCPUs (AMD EPYC, Intel Xeon).", "levels of the glass in the DFT code, once with HSE06 and twice with dielectric-dependent PBE0, 6 runs (99 atoms): 452 to 1,726 s each on 16 vCPUs (AMD EPYC, Intel Xeon).", "melt and quench of the insulator on the channel with PET-MAD, 10 runs (282 atoms): 1,193 to 2,092 s each on 16 vCPUs (AMD EPYC).", "r²SCAN relaxation of the stack in the DFT code, 10 runs (372 atoms): 417 to 1,278 s each on 16 vCPUs (AMD EPYC, Intel Xeon)."]}